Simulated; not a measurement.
{"formula": "C16H12CdCl2N4O2", "space_group": "C2/c", "property": "band gap under pressure", "method": {"name": "r²SCAN+rVV10, from cells of slightly less and more volume with the shape and atoms relaxed, at 0 K", "program": "dft", "known_error": "In our tests of r²SCAN on nine mostly stiff crystals without moments, the gap's dE/d ln V was on average 1.0 eV from the measured one and its dE/dP 7 meV per GPa, though a soft crystal's error per GPa can be many times that."}, "notes": ["Its molecules, chains or layers are only weakly bound to one another, so the modulus, and any slope per GPa, is rough.", "The remaining notes are on the crystal's structure and ground state.", "The gap in r²SCAN+rVV10 is typically 20 to 30% too narrow, by our tests."], "values": {"gap_slope_with_pressure_meV_per_GPa": -87.0, "gap_slope_with_log_volume_eV": 1.18, "least_direct_gap_slope_with_log_volume_eV": 1.55, "hydrostatic_bulk_modulus_GPa": 13.5}, "structure": {"cell": {"a": 28.455, "b": 3.719, "c": 17.629, "beta": 122.49}, "sites": [["Cd", "4e", 0, 0.092, 0.25], ["C", "8f", 0.0786, 0.0026, 0.139], ["C", "8f", 0.0959, 0.1109, 0.5833], ["C", "8f", 0.1137, 0.0401, 0.7322], ["C", "8f", 0.1306, 0.0381, 0.3738], ["C", "8f", 0.1483, 0.2699, 0.6185], ["C", "8f", 0.1672, 0.191, 0.7677], ["C", "8f", 0.1838, 0.3077, 0.7101], ["C", "8f", 0.2044, 0.2233, 0.8641], ["O", "8f", 0.2483, 0.1442, 0.0968], ["N", "8f", 0.0956, 0.0672, 0.2877], ["N", "8f", 0.1829, 0.0927, 0.9127], ["H", "8f", 0.0384, 0.1286, 0.1121], ["H", "8f", 0.0685, 0.0762, 0.5113], ["H", "8f", 0.1178, 0.1205, 0.4191], ["H", "8f", 0.1612, 0.3649, 0.5743], ["H", "8f", 0.2079, 0.1085, 0.9826], ["H", "8f", 0.2246, 0.4287, 0.7392], ["Cl", "8f", 0.0314, 0.4151, 0.8721]], "relaxed_in": "r²SCAN+rVV10", "starting_structure": "a measured one from the Crystallography Open Database"}, "ground_state": {"method": "r²SCAN+rVV10", "program": "dft", "energy_above_hull_meV_per_atom": 180, "band_gap_eV": 3.31, "magnetic_order": "none"}, "notes_on_the_results": {"notes": ["With 2% less and more volume (steps of 0.02 in ln V), and the shape and atoms relaxed, the pressure changes by +0.30 and −0.25 GPa, which is a bulk modulus of 13.5 GPa. Each 1% of volume changes a by 0.47%, b by 0.25% and c by 0.64%, and the angles too.", "The r²SCAN+rVV10 gap changes by −24 meV when squeezed and by +23 meV when stretched, so dE/d ln V is 1.18 eV and dE/dP is −87.0 meV per GPa.", "The least direct gap changes by −32 meV when squeezed and by +30 meV when stretched, so its dE/d ln V is 1.55 eV and its dE/dP is −114.8 meV per GPa."]}, "run_times": {"this_property": ["r²SCAN+rVV10 relaxation in a fixed cell, 9 runs (74 atoms, 60 k-points): from 32 s (3 steps) to 2.7 min (9 steps) on 16 vCPUs (Intel Xeon), summing to 14 min.", "r²SCAN+rVV10 single point with band energies, 3 runs (74 atoms, 20 k-points, bands at 31 k-points): 24 to 37 s each on 16 vCPUs (Intel Xeon), summing to 94 s.", "Together these used 4.1 vCPU-hours."]}}